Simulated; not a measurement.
{"formula": "ZnSnSbAs", "space_group": "Cc", "property": "point defect", "of": {"defect": "Mn on Sn's site"}, "method": {"name": "r²SCAN+rVV10 supercell at one k-point, searched from several starting structures in PBEsol, corrected for its size, and set against HSE06's band edges", "program": "VASP 6.6.1, with our DFT code for the band edges and the permittivity, and pydefect 0.10.1 for the correction", "known_error": "Twenty-nine levels of Ti to Cu, nearly all in tetrahedral semiconductors, were 0.2 eV from measured ones on average, but both in gaps of over 3.5 eV were 0.8 too high; formation energies were 0.5 eV off for Schottky and Frenkel pairs, nearly all in halides, and a like calculation of neutral oxygen vacancies was 0.8 eV off."}, "notes": ["The remaining notes are on the crystal's structure and ground state.", "The ground state's two gaps alone don't show whether spin–orbit coupling has inverted the bands.", "With spin–orbit coupling a gap in r²SCAN+rVV10 is usually too narrow, unless the bands are inverted, so it needn't be nearer the real one than the gap without."], "caution": "Some of these results are doubtful; see the notes after them.", "structure": {"cell": {"a": 8.575, "b": 8.574, "c": 7.418, "beta": 125.18}, "sites": [["Zn", "4a", 0, 0.1393, 0], ["Sn", "4a", 0.025, 0.3851, 0.5], ["Sb", "4a", 0.1249, 0.1114, 0.7507], ["As", "4a", 0.1498, 0.3632, 0.2494]], "relaxed_in": "r²SCAN+rVV10", "starting_structure": "a calculated one from the Open Quantum Materials Database"}, "values": {"host_band_gap_eV": 0.51, "stable_charges": [0, -1, -2], "further_charges_may_be_stable": true, "transition_levels": [{"charges": "0/-1", "above_valence_band_eV": null, "below_conduction_band_eV": null}, {"charges": "-1/-2", "above_valence_band_eV": 0.36, "below_conduction_band_eV": 0.15}], "formation_energy_with_fermi_level_at_valence_band_top_eV": {"0": null, "-1": 1.19, "-2": 1.55}, "formation_energy_with_fermi_level_in_mid_gap_eV": 0.93, "growth_for_these_energies": {"favours_the_defect": "most", "chemical_potentials_from_elements_at_0_K_eV": {"Mn": -0.54, "Sn": -0.16}, "in_equilibrium_with": ["the phases into which the crystal would decompose, in its place", "solid ZnSnAs₂ from the Materials Project", "solid ZnSnSb₂ from the Materials Project", "solid MnAs from the Materials Project", "solid Zn₃As₂ from the Materials Project", "solid ZnSb₂ (structure by analogy)"]}, "unpaired_electrons": {"-1": 4, "-2": 5}}, "ground_state": {"method": "r²SCAN+rVV10", "program": "our DFT code", "energy_above_hull_meV_per_atom": 12, "magnetic_order": "none"}, "notes_on_the_results": {"notes": ["Charges from +3 to −3 were calculated, in a supercell of 48 atoms whose images lie 11.3 Å apart. There, at one mean-value k-point, away from Γ, VASP relaxed 36 defect structures with PBEsol, and then, with r²SCAN+rVV10, the best at each charge that the defect held. A relaxation stops, often at its first step in the second functional, once it is predicted to gain under 4 meV more in the first or 8 meV in the second, and that gain is counted. One that runs out of steps may have up to 50 meV left. The size correction (after Kumagai and Oba) uses a static permittivity of 14.4 to 17.0 by axis, from our DFT code's perturbation theory with r²SCAN. That functional gives this crystal a direct gap of only 0.19 eV, so the permittivity is a rough one, from a coarse k-mesh that avoids the points of high symmetry.", "Aligned by the mean electrostatic potential, HSE06's valence-band top lies 0.14 eV below r²SCAN+rVV10's, and its conduction-band bottom 0.20 eV above r²SCAN+rVV10's, whose gap is 0.17 eV with the supercell's settings. These values leave out spin–orbit coupling, which narrows the ground state's gap by 0.11 eV. Unless it is said below, a deep level stays put while those edges move, so its depth changes by that edge's shift.", "The level (0/−1) isn't given: a further hole may well be held like the one before it, but this method can't show how deeply. It isn't known whether the defect can turn positive.", "At a charge of −1, with four unpaired electrons and 90% of the atoms' spin on one Mn, it has 2 As at 2.48 Å and 2 Sb at 2.70 Å, where Sn had 2 As at 2.63 Å and 2 Sb at 2.81 Å. At a charge of −2, with five unpaired electrons and 94% of the atoms' spin on one Mn, it has 2 As at 2.49 Å and 2 Sb at 2.71 Å, where Sn had 2 As at 2.63 Å and 2 Sb at 2.81 Å.", "These energies put the crystal 12 meV per atom above its competing phases of other formulas, which is within the functional's error, so it is taken as level with them, which narrows the chemical potentials' range or fixes them.", "Where Mn has a partly filled d or f shell, its levels are less sure, since r²SCAN misplaces such a shell. That near the conduction-band bottom, and at so high a charge, (−1/−2) may not lie in the gap at all, given the error of the correction for the cell's size.", "These further numbers aren't settled. By r²SCAN+rVV10's own states, at +3, +1, 0, −1, −2 and −3, (0/−1) lies 0.34 eV inside the valence band. A carrier in a wide orbital is counted from its band edge there, and moves with it from r²SCAN to HSE06. The energy of so spread a hole depends on the cell. At its one k-point, the perfect crystal's highest filled level lies 0.58 eV below the valence-band top.", "These numbers aren't settled, and are only for information. With the Fermi level at the valence-band top, the formation energy came out at 1.17 eV or less at a charge of 0. A bound isn't a run's energy, but that of the next charge with a weakly bound carrier added.", "With the Fermi level at the valence-band top, the formation energy is 4.72 eV at a charge of +3 and 2.02 eV at +1. By these runs those charges are never stable, and in a larger cell the defect may not keep them.", "Elemental Mn is taken as antiferromagnetic, body-centred cubic δ-Mn. That came out below α-Mn, the real form at room temperature, in the collinear magnetic orders that we calculated.", "The level (−1/−2) lies inside r²SCAN's own conduction band, and would leave the gap if it moved with that edge to HSE06's. Only the nearest neighbours are listed, so longer bonds may be left out.", "The remaining notes are on the crystal's structure and ground state.", "In r²SCAN+rVV10, a gap as narrow as this crystal's is often half the real one, or less."]}, "run_times": {"this_property": ["Our DFT code, r²SCAN single point, 2 runs (8 atoms): 11 s (45 k-points) and 29 s (180 k-points) on 4 vCPUs (AMD EPYC).", "Our DFT code, r²SCAN single point with band energies (8 atoms, 5×5×5 k-mesh, bands at 194 k-points): 17 s on 16 vCPUs (AMD EPYC).", "Our DFT code, r²SCAN single point with band energies, 2 runs (8 atoms, 5×5×5 k-mesh): 19 s (bands at 5 k-points) and 26 s (bands at 20 k-points) on 4 vCPUs (AMD EPYC).", "Our DFT code, HSE06 single point with band energies, 2 runs (8 atoms, 75 k-points): 2.2 min (bands at 3 k-points) and 3.0 min (bands at 5 k-points) on 16 vCPUs (AMD EPYC).", "Our DFT code, r²SCAN single point with band energies (8 atoms, 75 k-points, bands at 4 k-points): 13 s on 4 vCPUs (AMD EPYC).", "Our DFT code, r²SCAN DFPT permittivity and Born charges with their ground state (8 atoms, 36 k-points): 1.9 min on 16 vCPUs (AMD EPYC).", "Our DFT code, r²SCAN DFPT Γ-point phonons with their ground state (8 atoms, 36 k-points): 28 s on 16 vCPUs (AMD EPYC).", "pydefect, finite-size charge corrections, 38 runs: 2 to 3 s each on 4 vCPUs, summing to 83 s.", "Its runs, timed or not, include those on the perfect crystal, and any on an element, but not those behind its hull of competing phases."]}}